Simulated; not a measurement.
{"formula": "BaReO4Cl", "space_group": "Pmn2_1", "property": "effective masses", "method": {"name": "r²SCAN without spin–orbit coupling or phonons, as the bare bands' conductivity masses, averaged over each edge's carriers at 300 K", "program": "The DFT code and BoltzTraP2 26.3.1"}, "notes": ["A carrier's mass is the harmonic mean over directions.", "The distance to the next band is the least at one k-point, among the states within 0.1 eV of the edge.", "Spin–orbit coupling on its heavy atoms can change the masses markedly.", "Values are capped at 50 mₑ. A heavier mass is only rough, and the interpolation's noise can make it far too light.", "Coordinates of k are in the reciprocal axes of the conventional cell.", "The remaining notes are on the crystal's structure and ground state.", "The gap in r²SCAN is typically 20 to 30% too narrow, by our tests."], "caution": "Some of these results are doubtful; see the notes after them.", "structure": {"cell": {"a": 5.784, "b": 9.805, "c": 4.601}, "sites": [["Ba", "2a", 0, 0.1841, 0], ["Re", "2a", 0, 0.6319, 0.092], ["O", "2a", 0, 0.4648, 0.9734], ["O", "2a", 0, 0.6318, 0.465], ["O", "4b", 0.2487, 0.7178, 0.9855], ["Cl", "2a", 0, 0.961, 0.4939]], "relaxed_in": "r²SCAN", "starting_structure": "a calculated one, made by putting other elements into a structure from the Materials Project or the Crystallography Open Database and relaxing it with the learned potential PET-OMat"}, "values": {"electron_mass_mₑ": 13, "electron_masses_by_direction_mₑ": {"along c": 6.6, "along a": 14, "along b": "over 50"}, "electron_density_of_states_mass_mₑ": 19, "effective_density_of_conduction_states_at_300_K_per_cm3": 2.1e+21, "conduction_bottom_at": "zone-boundary point k = (0.5, 0.5, 0.5)", "distance_to_the_next_conduction_band_eV": 0.0, "hole_mass_mₑ": 2.5, "hole_masses_by_direction_mₑ": {"along a": 1.3, "along c": 2.4, "along b": "over 50"}, "hole_density_of_states_mass_mₑ": 3.4, "effective_density_of_valence_states_at_300_K_per_cm3": 1.6e+20, "valence_top_at": "Γ", "distance_to_the_next_valence_band_eV": 0.1}, "ground_state": {"method": "r²SCAN", "program": "dft", "energy_above_hull_meV_per_atom": 0, "magnetic_order": "none"}, "notes_on_the_results": {"notes": ["Electrons, whose edge lies at the zone-boundary point k = (0.5, 0.5, 0.5): 6.60 mₑ along c, 14.3 along a and 250 along b, with a harmonic mean of 13.3. Their density-of-states mass, with all bands and valleys, is 19.3 mₑ. Two bands meet at the edge, to within 5 meV.", "Holes, whose edge lies at Γ: 1.26 mₑ along a, 2.39 along c and 300 along b, with a harmonic mean of 2.47. Their density-of-states mass, with all bands and valleys, is 3.41 mₑ. At the edge's own wavevector, the next band lies 0.15 eV lower. Among the states within 0.1 eV of the edge, that vertical distance falls to about 0.10 eV."], "on_the_method": {"known_error": "We have no test on bands as narrow as its electrons', whose masses depend strongly on the functional, and whose real carriers often hop as small polarons, while in our tests the holes' masses of nine semiconductors were 13% off HSE06's."}}, "run_times": {"this_property": ["r²SCAN single point with band energies, 2 runs (14 atoms, 36 k-points): 16 s (bands at 1 k-point) and 43 s (bands at 48 k-points) on 4 vCPUs (Intel Xeon).", "r²SCAN single point with band energies, 4 runs (14 atoms, 36 k-points): from 13 s (bands at 282 k-points) to 29 s (bands at 320 k-points) on 16 vCPUs, summing to 80 s.", "BoltzTraP2, band interpolation and Boltzmann transport (14 atoms, 8 bands, 495 irreducible k-points): 6 s on 4 vCPUs (Intel Xeon).", "Together these used 26 vCPU-minutes."]}}